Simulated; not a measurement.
{"formula": "BeB12C2", "space_group": "R-3m", "property": "orbital make-up of the electronic states", "method": {"name": "r²SCAN, with Löwdin's projections of the states", "program": "our DFT code", "known_error": "In our tests on 61 crystals, our DFT code and VASP agreed within 0.05 eV on a centre and 1 point on a share nine times in ten, but another choice of orbitals often changes a share by 10 to 60% of itself, and typically moves a centre by 0.1 eV, or by 0.3 for an early metal's d and 0.7 for a metal's p."}, "notes": ["Our DFT code projects the states on free atoms' orbitals, made orthogonal by Löwdin's method, and our own script averages over energy, so counts and shares are approximate.", "A shell's centre is the mean energy of the middle 80% of its filled states, over all its element's atoms, and its marks are the means around their 10% and 90% points. Its count includes its share of the bonds, so a formally empty shell has one too.", "Energies are from the valence-band top, and states are counted down to −17 eV. A shell may have gaps between its marks, so its centre is a mean and needn't be a level. Weight in a distant band can pull a mark far out, and the centre too.", "The shares of the highest filled and the lowest empty state are means over any states that are degenerate with them. Those within 0.3 eV can differ, since a flatter band nearby can outweigh that state.", "The rest of the states lies in shells that aren't named, such as most elements' outer s, or in no orbital, as between the atoms.", "The remaining notes are on the crystal's structure and ground state.", "r²SCAN can choose the wrong magnetic order, or give one to a crystal that really has none."], "caution": "The crystal's structure or ground state is in some doubt; see the notes after the results.", "structure": {"cell": {"a": 5.594, "c": 12.324}, "sites": [["Be", "3a", 0, 0, 0], ["B", "18h", 0.1097, 0.8903, 0.3872], ["B", "18h", 0.1612, 0.8388, 0.1422], ["C", "6c", 0, 0, 0.1349]], "relaxed_in": "r²SCAN", "starting_structure": "a calculated one from the Materials Project"}, "values": {"filled_shells": {"B 2p": {"electrons_per_atom": 2.3, "centre_eV": null, "lower_mark_eV": null, "upper_mark_eV": -1.1}, "C 2p": {"electrons_per_atom": 3.3, "centre_eV": -4.09, "lower_mark_eV": -8.3, "upper_mark_eV": -0.8}}, "shares_within_0.3_eV_of_the_valence_band_top_percent": {"B 2p": 57, "C 2p": 31, "the rest": 12}, "shares_within_0.3_eV_of_the_conduction_band_bottom_percent": {"B 2p": 44, "C 2p": 39, "the rest": 16}, "shares_of_the_highest_filled_state_percent": {"B 2p": 59, "C 2p": 31, "the rest": 9}, "shares_of_the_lowest_empty_state_percent": {"C 2p": 42, "B 2p": 39, "the rest": 20}}, "ground_state": {"method": "r²SCAN", "program": "our DFT code", "energy_above_hull_meV_per_atom": 97, "magnetic_order": "antiferromagnetic"}, "notes_on_the_results": {"notes": ["Part of B 2p lies far down, among the s bands, which pull its lower mark down to −11.6 eV, and can pull its centre too, which comes out at −4.85 eV, so neither is given as a value.", "The remaining notes are on the crystal's structure and ground state.", "In r²SCAN, a gap as narrow as this crystal's is often half the real one, or less."]}, "run_times": {"this_property": ["Our DFT code, r²SCAN single point with density of states (30 atoms, 6×6×6 k-mesh, 12×12×12 k-mesh for the density of states, spin-polarised): 53 s on 16 vCPUs (AMD EPYC)."]}}